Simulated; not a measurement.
{"formula": "YCBr", "space_group": "C2/m", "property": "relaxed structure and formation energy", "method": {"name": "r²SCAN+rVV10", "program": "dft", "known_error": "On layered crystals in our tests, it missed measured formation enthalpies by 0.08 eV per atom and volumes by 1.9% on average."}, "notes": ["A learned potential took the relaxation's first steps, and DFT finished it. No distortion of lower symmetry was looked for, except any that an order of spins or orbitals brings, so the crystal may be unstable against one.", "The hull is built from a list of measured and predicted phases of these elements, in the same method. Most of those were relaxed by a learned potential and then loosely by DFT, which in a few left the potential's cell as it was.", "In our tests the cohesive energies of 22 transition metals missed by 0.4 eV per atom on average, and a compound carries its elements' errors in proportion.", "The states at the Fermi level are averaged over about 0.1 eV.", "Our list of phases has no other structure of this formula, so none was compared."], "structure": {"cell": {"a": 6.963, "b": 3.767, "c": 9.949, "beta": 99.74}, "sites": [["Y", "4i", 0.0902, 0, 0.3514], ["C", "4i", 0.4123, 0, 0.4614], ["Br", "4i", 0.2981, 0, 0.8396]], "relaxed_in": "r²SCAN+rVV10", "before_relaxation": {"source": "a calculated one from the Materials Project", "space_group": "C2/m", "cell": {"a": 6.987, "b": 3.789, "c": 10.151, "beta": 99.37}, "sites": [["Y", "4i", 0.0929, 0, 0.3546], ["C", "4i", 0.4125, 0, 0.4622], ["Br", "4i", 0.296, 0, 0.8329]]}}, "values": {"formation_energy_eV_per_atom": -1.306, "energy_above_hull_meV_per_atom": 0, "cohesive_energy_eV_per_atom": 5.82, "band_gap_eV": 0.0, "states_at_fermi_level_per_eV_per_atom": 0.24, "unenhanced_sommerfeld_coefficient_mJ_per_K2_per_mol_of_atoms": 0.57, "density_g_per_cm3": 4.67, "volume_Å3_per_atom": 21.44, "magnetic_order": "none", "dimensions_of_bonding": 2, "is_polar": false, "nearest_neighbours_Å": {"C–C": 1.33, "Y–C": 2.32, "Y–Br": 2.87}, "neighbours": {"Y": "5 C (1 at 2.32, 2 at 2.60 and 2 at 2.65 Å) and 3 Br (2 at 2.87 and 1 at 3.03 Å)", "C": "1 C at 1.33 Å and 5 Y (1 at 2.32, 2 at 2.60 and 2 at 2.65 Å)", "Br": "3 Y (2 at 2.87 and 1 at 3.03 Å)"}, "shortest_distances_of_other_pairs_Å": {"Y–Y": 3.4}, "lowest_mixture_of_other_formulas": [{"formula": "Y2CBr2", "space_group": "P-3m1", "share_of_atoms": 0.833, "formation_energy_eV_per_atom": -1.557, "structure_is_by_analogy": true}, {"formula": "C", "share_of_atoms": 0.167}], "energy_above_that_mixture_meV_per_atom": -9}, "measured": ["Measured: band gap 0 eV (a metal, no gap)."], "notes_on_the_results": {"notes": ["The strongest bonds, judged by their lengths, form layers, and the shortest contact between those is Br–Br at 3.86 Å.", "The formation energy is relative to hcp Y (ferromagnetic in r²SCAN+rVV10, unlike the real metal; the moments lower it by about 40 meV per atom), graphite and solid Br₂.", "The relaxed crystal is itself among the listed phases, one from the Materials Project, and the Materials Project or the COD lists a sample in its space group.", "No lower state came from starting with parallel spins.", "Its electrons could fill whole bands, but these overlap the next by at least 1.30 eV."]}, "run_times": {"relaxation_and_ground_state": ["r²SCAN+rVV10 single point, 2 runs (6 atoms): 5 s (288 k-points, light settings) and 33 s (72 k-points, spin-polarised) on 4 vCPUs (Intel Xeon).", "r²SCAN+rVV10 single point, 2 runs (6 atoms, 288 k-points, spin-polarised, light settings): 6 to 10 s each on 16 vCPUs (Intel Xeon).", "r²SCAN+rVV10 relaxation, 2 runs (6 atoms): 39 s (288 k-points, 11 steps) and 59 s (735 k-points, 9 steps) on 16 vCPUs (Intel Xeon).", "r²SCAN+rVV10 single point with band energies (6 atoms, 363 k-points, bands at 432 k-points): 9 s on 16 vCPUs (Intel Xeon).", "Together these used 35 vCPU-minutes."]}}